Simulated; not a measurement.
{"formula": "NaCl", "space_group": "Fm-3m", "property": "the gap in a hybrid made for molecules, with unscreened exchange at long range", "method": {"name": "a long-range corrected hybrid, starting from the crystal as relaxed in r²SCAN", "program": "dft", "settings": {"hybrid": "CAM-B3LYP"}, "run_in": "CAM-B3LYP", "as_run": ["The DFT code calculated the crystal as relaxed in r²SCAN, with no atom moved, in CAM-B3LYP, which has 19% exact exchange at short range and 65% at long range, with parameters fitted to molecules."], "in_general": "CAM-B3LYP (Yanai et al., 2004) and LC-ωPBE (Vydrov and Scuseria, 2006) lack a crystal's screening. Spin–orbit coupling and zero-point motion are left out. Allowing for those, in our tests CAM-B3LYP's gaps were 1 to 3 eV too wide in semiconductors and main-group oxides, and LC-ωPBE's 4 to 5, reaching 5 and 7 with partly filled d shells. CAM-B3LYP was within about 1 eV in alkali halides and alkaline-earth fluorides. The DFT code gives the levels and the moments. Our own scripts find the band edges, taking levels between the k-mesh's points from a like hybrid of shorter range."}, "notes": ["The DFT code calculated the crystal as relaxed in r²SCAN, with no atom moved, in CAM-B3LYP, which has 19% exact exchange at short range and 65% at long range, with parameters fitted to molecules."], "structure": {"cell": {"a": 5.606}, "sites": [["Na", "4a", 0, 0, 0], ["Cl", "4b", 0.5, 0.5, 0.5]], "relaxed_in": "r²SCAN", "starting_structure": "a measured one from the Crystallography Open Database"}, "values": {"band_gap_by_CAM-B3LYP_in_eV": 9.51}, "notes_on_the_results": {"notes": ["Band gap (CAM-B3LYP): 9.51 eV, direct, at Γ. r²SCAN's own gap is 5.97 eV, and direct."]}, "run_times": {"this_calculation": ["CAM-B3LYP single point (2 atoms, 5×5×5 k-mesh): 2 s on 16 vCPUs (Intel Xeon).", "The DFT code, double-range-separated hybrid single point with band energies (2 atoms, 5×5×5 k-mesh, bands at 1 k-point): 5 s on 16 vCPUs (AMD EPYC).", "Together these used 1.9 vCPU-minutes."]}}